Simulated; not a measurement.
{"material": "P4/nmm LaOF(001) on P6₃/mmc Ti(10-10)", "what": "A dielectric film's permittivity, and the inverse capacitance of its ideal interface, calculated in r²SCAN+rVV10", "check_against_measurements": "The interface capacitance from this method failed its check against measurements, so it is only an ideal, abrupt interface's and shouldn't be taken for a real device's. On six measured capacitors it did worse than guessing, being about 60 m²/F too low for two of amorphous Al₂O₃, for which sapphire stood in, and from 7 too low to 9 too high for the others. The permittivities were far better than guessing, but also missed the bars that were set beforehand: the static one through a few crystals with soft modes, and the electronic one narrowly.", "cell": {"method": "Both lattices are from r²SCAN+rVV10 in VASP, and the electrode is strained to fit the film. This is the pair's smallest fit, whose faces needn't be those that would grow. The learned potential PET-MAD, with D3's dispersion, relaxed 32 placings and chose the endings and how the two lie. r²SCAN+rVV10 in our DFT code then relaxed the stack to 0.01 eV/Å, within any symmetry that it nearly had, and with the electrode's last 3 Å held where that potential left it. The DFT runs have no spin. It wasn't searched for unstable modes, and nothing tests whether the two would react.", "film": {"bulk_lattice_lengths_A": [4.059, 4.059, 5.797], "atoms": 120, "thickness_between_outer_atoms_A": 23.1, "plane_at_the_interface_before_relaxing": "5 F"}, "electrode": {"bulk_lattice_lengths_A": [2.93, 2.93, 4.638], "atoms": 48, "thickness_between_outer_atoms_A": 8.5, "plane_at_the_interface_before_relaxing": "6 Ti", "strain_in_the_plane": "+3.1% and −2.1%"}, "shortest_distance_across": "1.98 Å, from the electrode's Ti to the film's F"}, "definitions": "The permittivity is along the film's normal. For a film of thickness t, 1/C per area is t/(ε ε₀) plus this one interface's inverse capacitance, and a capacitor's other interface adds its own. t counts from where the film would begin if all its atoms had the density of its middle, and each Å by which that plane is moved into the film adds 11.29/ε m²/F. A negative value only means that the film acts thinner than t. The added oxide thickness is the same quantity in Å of SiO₂. The electrode's imperfect screening is included. A small part of that, the Fermi level's rise within its bands, was worked out from its levels outside the program. Here t counts from 1.05 Å above the electrode's highest atom. Our DFT code's own output counts t from the input's dielectric_boundary, midway between the two sides, and lacks that small part, so it prints another value.", "with_relaxed_ions": {"method": "r²SCAN+rVV10, on 5×2 k-points with 0.15 eV of Gaussian smearing. A charged sheet over the film draws in 3×10¹² electrons per cm², and the values come from a straight line through the potential's change in the film. The ions relax in its field, at 0 K, with the film free along its normal and in shear but clamped in its plane. Constant forces cancel those that the first relaxation left.", "program": "Our DFT code (PAW, 500 eV)", "known_error": "The permittivity was a median of 4% from measurements at room temperature, on 39 crystals, but four of the five measured above 30 came out 18 to 110% too high. The inverse capacitance failed its check, and in trials on about 40 stacks a thicker film, a tighter relaxation or an electrode's finer k-mesh moved it by up to 0.8 m²/F, but for one that then fell into another structure.", "warnings": ["Some of these results are doubtful; see the notes after them."], "errors_from_the_lines_bend_and_any_leak_alone": {"permittivity": 0.5, "inverse_capacitance_m2_per_F": 0.5}, "static_permittivity": 10.7, "inverse_interface_capacitance_m2_per_F": -0.1, "added_oxide_thickness_A": 0.0, "notes_on_the_results": {"warnings": ["The gate stack's results may be inaccurate because the permittivity varies by 4.2% near the middle of the film. Use a thicker film of one material."]}}, "with_frozen_ions": {"method": "r²SCAN+rVV10, on 5×2 k-points with 0.15 eV of Gaussian smearing. A charged sheet over the film draws in 3×10¹² electrons per cm², and the values come from a straight line through the potential's change in the film. The ions are frozen.", "program": "Our DFT code (PAW, 500 eV)", "known_error": "The permittivity was 5% too high on average, against 36 measured crystals. This inverse capacitance wasn't compared with measurements. A k-mesh twice as fine moved it by up to 0.3 m²/F on ten electrodes. VASP repeated it within 0.5 on five of the six stacks that had a value in both codes.", "warnings": ["Some of these results are doubtful; see the notes after them."], "errors_from_the_lines_bend_and_any_leak_alone": {"permittivity": 0.05, "inverse_capacitance_m2_per_F": 0.7}, "electronic_permittivity": 3.15, "inverse_interface_capacitance_m2_per_F": -2.9, "added_oxide_thickness_A": -1.0, "notes_on_the_results": {"warnings": ["The gate stack's results may be inaccurate because the permittivity varies by 1.6% near the middle of the film. Use a thicker film of one material."]}}, "bulk_crystal": {"method": "The dielectric response of the film's bulk crystal in r²SCAN+rVV10, along the film's normal, at 0 K and in a fixed cell", "program": "our DFT code", "known_error": "Against measurements, the electronic value was 5% too high on average (41 crystals). The static one was a median of 5% off (43), but up to 60% too high where a mode is soft, and over three times too high in rutile.", "pressure_at_this_lattice_GPa": 0.3, "static_permittivity": 10.7, "electronic_permittivity": 3.15}, "structure": {"about": "As relaxed above. The first 120 atoms are the film's.", "cell_in_the_plane_A": [[4.059, 4.059], [-12.176, 8.117]], "symbols": "F La O O La F F La O O La F F La O O La F F La O O La F F La O O La F F La O O La F F La O O La F F La O O La F F La O O La F F La O O La F F La O O La F F La O O La F F La O O La F F La O O La F F La O O La F F La O O La F F La O O La F F La O O La F F La O O La F F La O O La F Ti Ti Ti Ti Ti Ti Ti Ti Ti Ti Ti Ti Ti Ti Ti Ti Ti Ti Ti Ti Ti Ti Ti Ti Ti Ti Ti Ti Ti Ti Ti Ti Ti Ti Ti Ti Ti Ti Ti Ti Ti Ti Ti Ti Ti Ti Ti Ti", "positions_A": "-8.12 8.12 38.47; -8.12 10.15 37.13; -8.12 8.12 35.72; -6.09 10.15 36.00; -6.09 8.12 34.59; -8.12 8.12 32.88; -6.09 10.15 33.00; -8.12 10.15 31.30; -8.12 8.12 30.02; -6.09 10.15 30.06; -6.09 8.12 28.78; -8.12 8.12 27.13; -6.09 10.15 27.15; -8.12 10.15 25.49; -8.12 8.12 24.23; -6.09 10.15 24.24; -6.09 8.12 22.98; -8.12 8.12 21.32; -6.10 10.14 21.34; -8.15 10.15 19.66; -8.15 8.09 18.43; -6.08 10.15 18.48; -6.14 8.17 17.20; -8.01 10.23 16.44; -4.06 4.06 38.47; -4.06 6.09 37.13; -4.06 4.06 35.72; -2.03 6.09 36.00; -2.03 4.06 34.59; -4.06 4.06 32.88; -2.03 6.09 33.00; -4.06 6.09 31.30; -4.06 4.06 30.02; -2.03 6.09 30.06; -2.03 4.06 28.78; -4.06 4.06 27.13; -2.03 6.09 27.15; -4.06 6.09 25.49; -4.06 4.06 24.23; -2.03 6.09 24.24; -2.03 4.07 22.97; -4.06 4.06 21.32; -2.02 6.10 21.34; -4.08 6.11 19.69; -4.03 4.09 18.43; -2.04 6.09 18.48; -1.99 4.09 17.23; -0.11 6.01 16.44; -4.06 8.12 38.47; -8.12 6.09 37.13; -4.06 8.12 35.72; -6.09 6.09 36.00; -2.03 8.12 34.59; -4.06 8.12 32.88; -6.09 6.09 33.00; -8.12 6.09 31.30; -4.06 8.12 30.02; -6.09 6.09 30.06; -2.03 8.12 28.78; -4.06 8.12 27.13; -6.09 6.09 27.15; -8.12 6.09 25.49; -4.06 8.12 24.22; -6.09 6.09 24.24; -2.02 8.12 22.98; -4.06 8.12 21.32; -6.09 6.09 21.35; -8.10 6.07 19.69; -4.06 8.12 18.36; -6.09 6.09 18.45; -1.98 8.07 17.20; -6.09 6.09 15.69; -12.18 8.12 38.47; 0.00 2.03 37.13; 0.00 0.00 35.72; -10.15 10.15 36.00; -10.15 8.12 34.59; 0.00 0.00 32.88; 2.03 2.03 33.00; 0.00 2.03 31.30; 0.00 0.00 30.02; 2.03 2.03 30.06; -10.15 8.12 28.78; 0.00 0.00 27.13; 2.03 2.03 27.14; 0.00 2.03 25.49; 0.00 0.00 24.23; 2.03 2.03 24.23; -10.15 8.11 22.97; -0.01 -0.01 21.33; 2.03 2.03 21.33; 0.00 2.03 19.71; -0.02 0.03 18.43; 2.00 2.03 18.43; -10.19 8.09 17.23; 1.82 1.91 15.38; 0.00 4.06 38.47; 0.00 6.09 37.13; 0.00 4.06 35.72; -2.03 2.03 36.00; 2.03 4.06 34.59; 0.00 4.06 32.88; -2.03 2.03 33.00; 0.00 6.09 31.30; 0.00 4.06 30.02; -2.03 2.03 30.06; 2.03 4.06 28.78; 0.00 4.06 27.13; -2.03 2.03 27.14; 0.00 6.09 25.49; 0.00 4.06 24.23; -2.03 2.03 24.23; 2.03 4.06 22.98; 0.01 4.08 21.33; -2.03 2.04 21.33; 0.03 6.09 19.66; 0.02 4.04 18.43; -2.00 2.03 18.43; 2.03 4.06 17.16; -1.82 2.16 15.38; -8.79 6.77 6.00; -9.47 9.47 6.83; -5.75 9.81 8.37; -10.52 8.49 9.30; -8.82 6.78 10.94; -9.44 9.51 11.80; -5.76 9.77 13.41; -10.66 8.56 13.95; -1.35 7.44 6.00; -6.09 6.09 6.83; -2.37 6.43 8.37; -7.12 5.11 9.27; -1.37 7.48 10.88; -6.09 6.09 11.83; -2.36 6.47 13.41; -7.20 5.11 14.17; 2.03 4.06 6.00; -2.71 2.71 6.83; 1.01 3.05 8.37; 0.33 5.76 9.25; 2.03 4.06 10.89; -2.74 2.67 11.80; 1.14 3.19 13.54; 0.18 5.77 14.49; -6.77 8.80 6.00; -7.44 11.50 6.83; -7.78 7.78 8.37; -8.44 10.48 9.25; -6.75 8.76 10.88; -7.48 11.41 11.81; -7.79 7.81 13.32; -8.30 10.47 14.49; -3.38 5.41 6.00; -4.06 8.12 6.83; -4.40 4.40 8.37; -5.05 7.08 9.27; -3.36 5.40 10.94; -4.06 8.12 11.78; -4.39 4.37 13.32; -4.98 7.07 14.17; 0.00 2.03 6.00; -0.68 4.74 6.83; -1.02 1.02 8.37; -1.66 3.69 9.30; 0.00 2.03 11.17; -0.64 4.83 11.81; -1.14 0.88 13.54; -1.52 3.62 13.95"}, "run_times": ["structure search with the learned potential PET-MAD and D3 (168 atoms): 378 s on 16 vCPUs (AMD EPYC).", "r²SCAN+rVV10 relaxation of the stack in our DFT code (168 atoms): 1,281 s on 16 vCPUs (Intel Xeon).", "r²SCAN+rVV10 gating of the stack with frozen ions in our DFT code (168 atoms): 662 s on 32 vCPUs (AMD EPYC).", "r²SCAN+rVV10 gating of the stack with relaxed ions in our DFT code (168 atoms): 2,868 s on 60 vCPUs (Intel Xeon).", "r²SCAN+rVV10 dielectric response of the bulk crystal in our DFT code (6 atoms): 29 s on 16 vCPUs (AMD EPYC)."]}